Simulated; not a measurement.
{"formula": "InOF", "space_group": "Pmmn", "property": "one free layer's structure and bands, and the energy to peel it off the crystal", "method": {"name": "r²SCAN+rVV10, with HSE06 for the gap that is marked so", "program": "dft", "known_error": "In our tests its exfoliation energies lay within the wide scatter of measurements for three crystals and 35% under the one measurement for a fourth, the gaps of 11 monolayers were on average a fifth narrower than tunnelling spectra give on a substrate (which itself narrows them), and the ionisation energies of three dichalcogenides were within 0.15 eV of the usual values on a substrate, so that with the narrow gaps their affinities came out 0.4 to 0.6 eV too large, while wide-gap BN's ionisation energy was 1.5 eV too small. Those tests were all without HSE06."}, "notes": ["Here k is in the reciprocal vectors of the layer's cell.", "The layer's values leave out spin–orbit coupling.", "The shortest contact between the crystal's layers is F–F.", "The layer was relaxed with about 14 Å of vacuum between its images, keeping its symmetry, and wasn't tested for distortions or unstable vibrations. Its cell is converged to about 0.3% by its stress, with any steps made between relaxations in fixed cells.", "The space group and the ground state are the bulk crystal's, as are the sizes of the errors in the later notes, though their warnings about the method hold for the layer too.", "The remaining notes are on the crystal's structure and ground state.", "The gap of an oxide of Zn, Cd, In or tetravalent Sn in r²SCAN+rVV10 is often half the real one."], "caution": "Some of these results are doubtful; see the notes after them.", "structure": {"free_layer": {"layer_group_in_its_standard_setting": "pmmn", "cell": {"a": 3.322, "b": 4.125, "gamma": 90.0}, "columns": ["element", "x", "y", "height_Å"], "atoms": [["In", 0.75, 0.75, -0.996], ["In", 0.25, 0.25, 0.996], ["O", 0.75, 0.25, -0.488], ["O", 0.25, 0.75, 0.488], ["F", 0.25, 0.75, -2.302], ["F", 0.75, 0.25, 2.302]], "relaxed_in": "r²SCAN+rVV10"}, "bulk_crystal": {"origin_choice": 2, "cell": {"a": 3.394, "b": 4.038, "c": 5.577}, "sites": [["In", "2a", 0.25, 0.25, 0.1849], ["O", "2b", 0.25, 0.75, 0.0751], ["F", "2b", 0.25, 0.75, 0.5799]], "relaxed_in": "r²SCAN+rVV10", "starting_structure": "a guess, made by putting other elements into a known structure and scaling its cell"}}, "values": {"exfoliation_energy_meV_per_Å2": 38.3, "exfoliation_energy_meV_per_atom": 87, "layer_band_gap_eV": 2.99, "layer_gap_is_direct": false, "layer_least_direct_gap_eV": 3.11, "layer_valence_top_at": "a point near k = (0.29, 0.41)", "layer_conduction_bottom_at": "Γ", "layer_band_gap_hse06_eV": 3.98, "layer_ionisation_energy_eV": 8.2, "layer_electron_affinity_eV": 5.21, "layer_magnetic_order": "none", "layer_thickness_between_outermost_nuclei_Å": 4.6, "layer_strain_when_freed_percent": {"least": -2.1, "greatest": 2.1}, "layer_spacing_in_the_crystal_Å": 5.58, "shortest_contact_between_layers_Å": 2.78}, "ground_state": {"method": "r²SCAN+rVV10", "program": "dft", "energy_above_hull_meV_per_atom": 70, "magnetic_order": "none"}, "notes_on_the_results": {"notes": ["Where the edges lie is less sure than the gap, since other valleys may come close.", "In HSE06, by the DFT code, at the same positions and without spin–orbit coupling, the layer's gap is 3.98 eV, indirect by 0.15 eV. The crystal's gap in HSE06 is 3.13 eV.", "The remaining notes are on the crystal's structure and ground state.", "The crystal's relaxation moved far from the starting structure.", "The crystal lies 70 meV per atom above another structure of this formula, one from the Materials Project in space group Fddd."]}, "run_times": {"this_property": ["r²SCAN+rVV10 single point, 11 runs (6 atoms): from 5 s to 8 s (both of those: 210 k-points) on 4 vCPUs, summing to 77 s.", "r²SCAN+rVV10 relaxation in a fixed cell, 5 runs (6 atoms, 42 k-points, cell with vacuum): from 10 s (5 steps) to 13 s (4 steps) on 4 vCPUs, summing to 58 s.", "r²SCAN+rVV10 single point with band energies, 2 runs (6 atoms, 42 k-points, cell with vacuum): 10 s (bands at 14 k-points) and 12 s (bands at 70 k-points) on 4 vCPUs.", "HSE06 single point with band energies, 2 runs (6 atoms): 9 s (42 k-points, bands at 4 k-points) and 11 s (120 k-points, bands at 2 k-points) on 16 vCPUs.", "Together these used 16 vCPU-minutes."]}}